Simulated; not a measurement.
{"material": "amorphous Ta₅₉Ga₂₉Hf₁₂ oxide", "family": "optical oxide films and glasses", "design": {"base": "Ta", "second": "Hf", "second_percent": 12, "third": "Ga", "third_percent": 29, "fourth": null, "fourth_percent": 0}, "nominal_atomic_percent": {"Ga": 9.21, "Hf": 3.81, "O": 68.25, "Ta": 18.73}, "method": "The learned potential PET-MAD-S 1.6 cooled 6 melts of about 100 atoms (starting temperature 3900 to 4400 K) at 86 to 98 K/ps, with its pressure corrected to DFT's, to 45% of their starting temperature, and then to 300 K in a few ps. r²SCAN+rVV10 then relaxed each glass's atoms and volume at 0 K. Springs kept the hot anions from pairing. So fast a quench leaves more disorder than a real glass has, and the composition may really crystallise or unmix. VASP then calculated the cells in r²SCAN+rVV10 at one k-point, without spin. A cell counts as relaxed if no force is over 0.15 eV/Å. A learned potential proposes how the ions follow a strain or a field, and directions in which it slides are pinned. That can leave one cell's modulus a fifth too high. The moduli are Voigt's averages, an upper bound. Neighbours are counted within 1.32 times the cation's usual distance to its three nearest anions, and their means are over the cations. The mean bond length averages each kind of bond's median. The formation energy is from the elements' crystals and molecules, whose runs had their own cutoff and k-meshes, with no correction. The electrons' responses are plain r²SCAN's. The spectrum is of independent electrons on a finer mesh, with the empty bands raised by HSE06's shift. Tauc's line is fitted where α is 30,000 to 200,000 per cm, and no gap is given where it ends well below the cells' lowest transitions. The index is at 633 nm, from ε∞ in a finite field, with that spectrum's dispersion.", "check_against_measurements": {"summary": "Against measurements on dense films and bulk glasses of oxides and oxynitrides, this method's mean error, and its root-mean-square error in a change, were: density 1% low and 5% (45 cases); Young's modulus 18% low and 21% (29 cases); index 1% high and 3% (34 cases); dielectric constant κ 3% low and 37% (76 cases); Tauc gap 13% low and 23% (31 cases, and 1 with no value). Over amorphous materials of all sorts, they were 1% high and 2% for 50 bond lengths, and 1% high and 13% for 53 coordination numbers. No formation energy or thermal conductivity was compared.", "properties": {"density": {"bar": "met", "least_change_taken_as_resolved": "12%"}, "Young's modulus": {"bar": "missed, with an error in a change of 21% (23% among films), against a bar of 11% and 64% for predicting no change", "least_change_taken_as_resolved": "26%"}, "refractive index": {"bar": "missed, with an error in a change of 4.1% among films, against a bar of 3.5% and 19% for predicting no change", "least_change_taken_as_resolved": "7%"}, "dielectric constant κ": {"bar": "missed, with an error in a change of 37% (45% among films), against a bar of 15% and 90% for predicting no change", "least_change_taken_as_resolved": "57%"}, "Tauc gap": {"bar": "missed, with an error in a change of 23%, against a bar of 9% and 39% for predicting no change", "least_change_taken_as_resolved": "26%"}, "mean bond length": {"bar": "missed, with an error in a change of 2.7% among films, against a bar of 2% and 22% for predicting no change", "least_change_taken_as_resolved": "4%"}, "mean coordination number": {"bar": "missed, with an error in a change of 13% (15% among films), against a bar of 10% and 69% for predicting no change", "least_change_taken_as_resolved": "17%"}}}, "density_g_per_cm3": {"mean": 7.189, "standard_error": 0.082, "cells": 6}, "youngs_modulus_gpa": {"mean": 99.467, "standard_error": 7.336, "cells": 6}, "refractive_index": {"mean": 2.016, "standard_error": 0.017, "cells": 4}, "static_dielectric_constant": {"mean": 15.912, "standard_error": 1.437, "cells": 4}, "tauc_gap_ev": {"mean": 4.79, "standard_error": 0.101, "cells": 4}, "mean_coordination": {"mean": 5.45, "standard_error": 0.077, "cells": 6}, "mean_bond_length_angstrom": {"mean": 1.968, "standard_error": 0.005, "cells": 6}, "formation_energy_ev_per_atom": {"mean": -2.851, "standard_error": 0.011, "cells": 6}, "reuss_lower_bound_on_youngs_modulus_gpa": 91.818, "neighbours": {"Ga": {"O": {"number": 4.673, "median_distance_angstrom": 1.894}}, "Hf": {"O": {"number": 6.304, "median_distance_angstrom": 2.103}}, "O": {"Ga": {"number": 0.625, "median_distance_angstrom": 1.894}, "Hf": {"number": 0.353, "median_distance_angstrom": 2.103}, "Ta": {"number": 1.555, "median_distance_angstrom": 1.968}}, "Ta": {"O": {"number": 5.655, "median_distance_angstrom": 1.968}}}, "spectrum": {"note": "Near and below the gap it includes the defect states that so fast a quench leaves.", "photon_energy_ev": [3.8, 4.3, 4.8, 5.3, 5.8, 6.3, 6.8, 7.3, 7.8], "epsilon_2": [0.0, 0.001, 0.061, 0.483, 1.682, 3.43, 4.586, 4.858, 4.728]}, "notes_on_the_results": {"remarks": ["HSE06's highest filled and lowest empty levels at Γ, which may be a defect's, lie 4.61, 4.33, 4.89, 4.69 eV apart in the cells. It puts the six levels on each side of the gap 1.09 eV further apart, on average, than r²SCAN does.", "Tauc's line is fitted to the cells' mean r²SCAN spectrum of independent electrons, raised by that much, where α is 30,000 to 200,000 cm⁻¹. α first reaches 10,000 cm⁻¹ at 4.95 eV and 100,000 cm⁻¹ at 5.55 eV.", "The cells' own indices are 2.029, 2.055, 2.001, 1.979, and those cells' mean density is 7.136 g/cm³."]}, "run_times": ["melt and quench on the learned potential PET-MAD-S 1.6 (with VASP's single points, to correct its pressure), 5 runs (98 to 101 atoms): 4,827 to 8,355 s each on 4 vCPUs (Intel Xeon).", "r²SCAN+rVV10 relaxation in VASP, 6 runs (98 to 101 atoms): 719 to 5,386 s each on 16 vCPUs (AMD EPYC, Intel Xeon).", "r²SCAN response to a field in VASP, 4 runs (98 to 101 atoms): 1,887 to 3,033 s each on 16 vCPUs (AMD EPYC, Intel Xeon).", "r²SCAN response to a field in VASP (again, by damped steps, as the Born charges had missed their sum rule) (101 atoms): 4,627 s on 16 vCPUs (AMD EPYC).", "r²SCAN+rVV10 force constants in VASP, 4 runs (98 to 101 atoms): 1,134 to 1,720 s each on 16 vCPUs (AMD EPYC, Intel Xeon).", "r²SCAN+rVV10 elastic constants in VASP, 6 runs (98 to 101 atoms): 1,831 to 3,025 s each on 16 vCPUs (AMD EPYC, Intel Xeon).", "HSE06 levels in VASP, 4 runs (98 to 101 atoms): 294 to 476 s each on 16 vCPUs (AMD EPYC, Intel Xeon).", "r²SCAN optical spectrum in VASP, 4 runs (98 to 101 atoms): 563 to 952 s each on 16 vCPUs (AMD EPYC, Intel Xeon).", "melt and quench on the learned potential PET-MAD-S 1.6 (100 atoms): 7,880 s on 4 vCPUs (AMD EPYC)."]}